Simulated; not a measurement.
{"formula": "Ta2MnPt9", "space_group": "P4/mmm", "property": "relaxed structure and formation energy", "method": {"name": "r²SCAN", "program": "our DFT code", "known_error": "On magnetic metals in our tests, it missed measured formation enthalpies by 0.08 eV per atom and volumes by 2% on average. Its competing phases and elements may have used any of our builds. Put on one zero, their energies agreed within 0.13 meV per atom in nine of ten, but about one magnetic run in fifty ended in another state."}, "notes": ["A learned potential took the relaxation's first steps, and DFT finished it. No distortion of lower symmetry was looked for, except any that an order of spins or orbitals brings, so the crystal may be unstable against one.", "The values with spin–orbit coupling rest on a further run, with no atom moved and the spins started along c. All the others leave it out. In our tests on six compounds, our DFT code and VASP differed by 0.01 eV per atom on average in the coupling's effect on the formation energy.", "The hull is built from a list of measured and predicted phases of these elements, in the same method. Most of those were relaxed by a learned potential and then loosely by DFT, which in a few left the potential's cell as it was.", "In our tests the cohesive energies of 22 transition metals missed by 0.4 eV per atom on average, and a compound carries its elements' errors in proportion.", "The states at the Fermi level are averaged over about 0.1 eV.", "A label such as Pt1 counts that element's sites, in the structure's order.", "The formation energy is relative to bcc Ta, antiferromagnetic δ-Mn (lower in r²SCAN than its usual form) and fcc Pt.", "Our list of phases has no other structure of this formula, so none was compared.", "r²SCAN can give a metal moments that are too large, or that the real one lacks, and can choose the wrong order."], "structure": {"cell": {"a": 3.964, "c": 11.829}, "sites": [["Ta", "2g", 0, 0, 0.3254], ["Mn", "1a", 0, 0, 0], ["Pt", "1c", 0.5, 0.5, 0], ["Pt", "2e", 0, 0.5, 0.5], ["Pt", "2h", 0.5, 0.5, 0.3357], ["Pt", "4i", 0, 0.5, 0.1704]], "relaxed_in": "r²SCAN", "before_relaxation": {"source": "a calculated one from the Alexandria database", "space_group": "P4/mmm", "cell": {"a": 3.991, "c": 11.901}, "sites": [["Ta", "2g", 0, 0, 0.3253], ["Mn", "1a", 0, 0, 0], ["Pt", "1c", 0.5, 0.5, 0], ["Pt", "2e", 0, 0.5, 0.5], ["Pt", "2h", 0.5, 0.5, 0.3353], ["Pt", "4i", 0, 0.5, 0.1696]]}}, "values": {"formation_energy_eV_per_atom": -0.694, "energy_above_hull_meV_per_atom": 26, "cohesive_energy_eV_per_atom": 6.55, "band_gap_eV": 0.0, "states_at_fermi_level_per_eV_per_atom": 0.09, "unenhanced_sommerfeld_coefficient_mJ_per_K2_per_mol_of_atoms": 0.2, "density_g_per_cm3": 19.41, "volume_Å3_per_atom": 15.49, "magnetic_order": "antiferromagnetic", "kind_of_order_is_decided_in_this_method": true, "net_moment_μB_per_formula_unit": 0.0, "formation_energy_with_spin_orbit_eV_per_atom": -0.674, "band_gap_with_spin_orbit_eV": 0.0, "states_at_fermi_level_with_spin_orbit_per_eV_per_atom": 0.09, "dimensions_of_bonding": 3, "is_polar": false, "nearest_neighbours_Å": {"Ta–Pt": 2.7, "Pt–Pt": 2.78, "Mn–Pt": 2.8}, "neighbours": {"Ta": "12 Pt (4 at 2.70, 4 at 2.81 and 4 at 2.86 Å) [cuboctahedron]", "Mn": "12 Pt (4 at 2.80 and 8 at 2.83 Å) [cuboctahedron]", "Pt1": "4 Mn at 2.80 Å and 8 Pt at 2.83 Å [cuboctahedron]", "Pt2": "8 Pt (4 at 2.78 and 4 at 2.80 Å) and 4 Ta at 2.86 Å [cuboctahedron]", "Pt3": "8 Pt at 2.78 Å and 4 Ta at 2.81 Å [cuboctahedron]", "Pt4": "2 Ta at 2.70 Å, 8 Pt (2 at 2.78, 4 at 2.80 and 2 at 2.83 Å) and 2 Mn at 2.83 Å [cuboctahedron]"}, "shortest_distances_of_other_pairs_Å": {"Ta–Mn": 3.85, "Ta–Ta": 3.96, "Mn–Mn": 3.96}, "lowest_mixture_of_other_formulas": [{"formula": "TaMnPt6", "space_group": "P4/mmm", "share_of_atoms": 0.667, "formation_energy_eV_per_atom": -0.695, "structure_is_by_analogy": true}, {"formula": "TaPt3", "space_group": "P2_1/m", "share_of_atoms": 0.333, "formation_energy_eV_per_atom": -0.769, "structure_is_from": "the Materials Project"}], "energy_above_that_mixture_meV_per_atom": 26}, "run_times": {"relaxation_and_ground_state": ["The learned potential PET-OMat, first guess at the structure, which DFT may not use (12 atoms): 9 s on 4 vCPUs (AMD EPYC).", "Our DFT code, r²SCAN single point, 2 runs (12 atoms, spin-polarised): 12 s (50 k-points) and 21 s (256 k-points, light settings) on 4 vCPUs (AMD EPYC).", "Our DFT code, r²SCAN single point, 7 runs (spin-polarised): from 13 s (12 atoms, 486 k-points) to 50 s (24 atoms, 280 k-points) on 16 vCPUs (AMD EPYC), summing to 2.5 min.", "Our DFT code, r²SCAN relaxation (12 atoms, 196 k-points, spin-polarised, 5 steps): 11 s on 16 vCPUs (AMD EPYC).", "Our DFT code, r²SCAN single point with band energies (24 atoms, 280 k-points, bands at 117 k-points, spin-polarised): 1.7 min on 16 vCPUs (AMD EPYC).", "Our DFT code, r²SCAN single point with density of states (24 atoms, 60 k-points, 480-point k-mesh for the density of states, spin-polarised): 29 s on 16 vCPUs (AMD EPYC).", "Our DFT code, r²SCAN+SOC single point with density of states (24 atoms, 60 k-points, 480-point k-mesh for the density of states): 2.8 min on 16 vCPUs (AMD EPYC).", "Together these used 2.1 vCPU-hours."]}}